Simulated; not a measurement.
{"property": "migration barrier of a dopant or an impurity", "host": "MoS2", "host_structure": "bulk 2H", "guest": "Pd", "defect": "interstitial Pd", "charge": 0, "unpaired_electrons": 0, "choice_of_charge": "A rough first look in r²SCAN tried the charges +2, +1 and 0, and set aside +2, for which it had no lowest form that held its carriers. This one was taken as the lowest of the rest over part of the gap. It needn't be the stable one at a given Fermi level.", "definition": "The highest point of the lowest path that was found on which the guest can travel without end in at least one direction, counted from the defect's lowest form (a form is a relaxed local minimum), at a fixed charge and spin. As for diffusion in equilibrium, the path needn't pass through that form, though a guest that starts there has to get out of it first. The guest may take a host atom's site while that atom stays beside it (within 3.3 Å for the lowest form, unless the path has a lower one, and about 4.7 Å on the way, or 0.3 Å more in the larger cell). It leaves out the energy to form the defect, and any trapping at others.", "method": "Plane-wave PAW DFT in our DFT code, on the host's measured lattice (Physical Review B 65, 092105, 2002), with the supercell fixed and all atoms free, but for one far atom in each layer, whose two coordinates along the layer were fixed to keep the layers in register. Forms were relaxed from many starts and joined by climbing-image elastic bands, in r²SCAN at 420 eV, in 72 sites with one mean-value k-point. The search then went on from its low forms and hops in 192 sites with one mean-value k-point. In all it took 76 relaxations and 42 bands in r²SCAN. r²SCAN's barrier is from single points on the deciding structures, at 520 eV with 2×2×2 k-points. HSE06's adds to each of those the change from r²SCAN to HSE06 in the 72-site cell, where both relaxed the forms and the bands. HSE06 had no search of its own. The barrier has no spin polarisation. Single points at 420 eV, with the searches' k-points, then tested the lowest form and the highest saddle against r²SCAN's triplet and, if that lay under 2.5 eV above, against a start with opposite spins. Warnings about magnetism can come from those. There is no zero-point, thermal, spin–orbit or added dispersion term.", "known_errors": "Against measured barriers of interstitials, r²SCAN missed 13 in covalent semiconductors, mostly silicon, by 0.11 eV on average (at worst 0.75 too low); 5 of H, Li and He in TiO₂, SnO₂ and In₂O₃ by 0.42 eV on average (at worst 1.15 too low); and 10 loosely measured ones, most in nitrides, by 0.43 eV on average (at worst 1.15 too low). HSE06 did about as well. None was of a halogen or in HfO₂, ZrO₂ or Al₂O₃, and a measured barrier can include trapping or be along a harder direction. The search can miss a lower form or path. A second one, with other random starts and twice the effort, moved 3 of 97 barriers by over 0.1 eV. VASP, on the same structures, came within 0.02 eV of 18 r²SCAN barriers of closed-shell defects in hosts with a gap, on average, and 0.11 at worst.", "migration_barrier_eV": {"r2SCAN": 0.59, "HSE06": 0.6}, "r2SCAN_barrier_is_for_travel": "within the (0 0 1) plane", "directions": {"about": "These are r²SCAN's as relaxed, and those by extent count from form A. Directions and planes are in the conventional cell, and stand for their equivalents, which together may span more dimensions than one path does. All but the lowest had a lighter search, and so are upper bounds.", "r2SCAN_barriers_by_extent_of_travel_eV": {"within the (0 0 1) plane": 0.6}}, "path": {"about": "Structures and energies here are r²SCAN's as relaxed, before the final single points, and energies count from form A. A letter stands for all of a form's copies by symmetry, and a hop may be taken either way. Up to five of the lowest forms are listed, with those on the path. Other atoms than those named may lie well off their sites.", "forms": {"A": {"r2SCAN_energy_eV": 0.0, "is": "Pd between the sites. Nearest to the guest are 4 S at 2.19 to 2.31 Å and 1 Mo at 2.73 Å."}, "B": {"r2SCAN_energy_eV": 0.27, "is": "Pd between the sites. Nearest to the guest are 6 S at 2.46 Å."}, "C": {"r2SCAN_energy_eV": 3.44, "is": "Pd on a site of S, with a displaced S atom 2.2 Å from it. Nearest to the guest are 1 S at 2.25 Å and 3 Mo at 2.66 to 2.80 Å."}}, "hops": [{"hop": 1, "between": ["A", "B"], "largest_moves": "Pd by 1.9 Å", "r2SCAN_energies_along_it_eV": [0.0, 0.26, 0.6, 0.4, 0.28], "is_the_highest": true}], "a_sequence_of_hops_that_repeats": [1, 1], "at_the_highest_saddle": "Nearest to the guest are 3 S at 2.22 to 2.27 Å."}, "r2SCAN_as_relaxed_by_sites_in_the_supercell_eV": {"72": 0.61, "192": 0.6, "72, for the larger cell's form and saddle": 0.61}, "structures": {"about": "The cells are the host's measured ones. The atoms are those within 4.5 Å of the guest, in Å from it, as r²SCAN relaxed them. The saddle needn't lie beside the lowest form.", "space_group": "P6_3/mmc (194)", "conventional_cell_ang": [[3.169, 0.0, 0.0], [-1.585, 2.744, 0.0], [0.0, 0.0, 12.324]], "supercell_ang": [[12.676, 0.0, 0.0], [-6.338, 10.978, 0.0], [0.0, 0.0, 24.648]], "lowest_form": ["Pd 0.00 0.00 0.00", "S 0.01 0.00 2.19", "S -1.70 -0.98 -1.20", "S 0.01 1.97 -1.20", "S 1.71 -0.98 -1.20", "Mo 0.01 0.00 -2.73", "S -3.14 -0.01 2.03", "S -1.58 -2.72 2.03", "S -1.56 2.73 2.03", "S 1.59 -2.72 2.03", "S 1.57 2.73 2.03", "S 3.15 -0.01 2.03", "S -3.16 1.83 -1.21", "S 0.01 -3.66 -1.21", "S 3.18 1.83 -1.21", "Mo -1.60 -0.93 3.64", "Mo 0.01 1.86 3.64", "Mo 1.62 -0.93 3.64", "Mo -3.19 0.01 -2.77", "Mo -1.59 -2.77 -2.77", "Mo -1.60 2.76 -2.77", "Mo 1.60 -2.76 -2.77", "Mo 1.61 2.76 -2.77", "Mo 3.20 0.01 -2.77"], "highest_saddle": ["Pd 0.00 0.00 0.00", "S -0.93 -0.54 1.94", "S -0.88 1.46 -1.50", "S 0.82 -1.49 -1.50", "S 0.67 2.20 1.81", "S 2.24 -0.52 1.81", "S 2.29 1.32 -1.48", "Mo -0.85 -0.49 -2.99", "S -2.44 -1.41 -1.43", "S -2.46 2.21 1.80", "S 0.69 -3.24 1.80", "Mo -0.91 1.33 3.41", "Mo 0.70 -1.45 3.41", "Mo 0.73 2.27 -3.04", "Mo 2.33 -0.51 -3.04", "Mo 2.27 1.31 3.35", "S 0.72 4.08 -1.45", "S 3.89 -1.42 -1.45", "S -2.48 -3.25 1.80", "S -4.05 -0.52 1.80", "Mo -2.51 -1.45 3.40", "S -0.85 -4.16 -1.45", "S -4.03 1.34 -1.45"]}, "warnings_in_any_run_including_those_set_aside": {"cutoff_below_recommended": "The cutoff of 420 eV is below the recommended 500 eV.", "lost_moment": "An atom or the cell lost its initial magnetic moment.", "neb_end_point": "The first end point has a residual force of 0.0743 eV/Å, so the barrier from this end point is underestimated.", "neb_electronic_states": "The barrier may be based on energies from two different electronic states.", "saddle_point": "The electronic state is probably a saddle point of the energy."}, "run_times": ["a first look at one charge, with several r²SCAN relaxations side by side, in our DFT code (73 atoms): 292 s on 16 vCPUs (AMD EPYC).", "a stretch of the search, which is many r²SCAN relaxations and elastic bands, in our DFT code, 3 runs (73 to 193 atoms): 5,705 to 6,599 s each on 16 vCPUs (AMD EPYC).", "r²SCAN single point, in our DFT code, 2 runs (73 atoms): 23 to 24 s each on 16 vCPUs (AMD EPYC).", "r²SCAN single point, at the higher cutoff and on the finer mesh, in our DFT code, 2 runs (193 atoms): 304 to 332 s each on 16 vCPUs (AMD EPYC).", "relaxations in r²SCAN and then in HSE06, in our DFT code (73 atoms): 105 s on 16 vCPUs (AMD EPYC).", "elastic bands in r²SCAN and then in HSE06, with their ends' relaxations, in our DFT code (73 atoms): 285 s on 16 vCPUs (AMD EPYC).", "HSE06 single point, in our DFT code (73 atoms): 78 s on 16 vCPUs (AMD EPYC).", "r²SCAN single points that test a closed shell against spin-polarised states, in our DFT code (193 atoms): 571 s on 16 vCPUs (AMD EPYC).", "r²SCAN and HSE06 single points that test a closed shell against spin-polarised states, in our DFT code, 2 runs (73 atoms): 424 to 457 s each on 16 vCPUs (AMD EPYC)."]}